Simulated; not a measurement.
{"formula": "BaY5Zn6", "space_group": "Cmmm", "property": "electric field gradients and quadrupole couplings", "method": {"name": "r²SCAN", "program": "dft", "known_error": "In our tests on 74 crystals, 83 quadrupole couplings of various elements lay typically 10% from the measured ones, and within 25% four times in five, though small ones can be far off."}, "notes": ["The gradients are for atoms at rest. Vzz is the tensor's principal value of largest size. A coupling is the size of eQVzz/h, for the isotope's tabulated quadrupole moment Q (Stone, IAEA, INDC(NDS)-0833, 2021). A site's number counts its element's sites in the structure's order."], "caution": "Some of these results are doubtful; see the notes after them.", "structure": {"cell": {"a": 5.128, "b": 15.573, "c": 7.244}, "sites": [["Ba", "2a", 0, 0, 0], ["Y", "2d", 0, 0, 0.5], ["Y", "4i", 0, 0.3305, 0], ["Y", "4j", 0, 0.3387, 0.5], ["Zn", "4l", 0, 0.5, 0.276], ["Zn", "8n", 0, 0.1769, 0.2678]], "relaxed_in": "r²SCAN", "starting_structure": "a guess, made by putting other elements into a known structure and scaling its cell"}, "values": {"sites": {"Ba": {"Vzz_1e21_V_per_m2": -0.67, "asymmetry": 0.03, "isotope": "137Ba", "quadrupole_coupling_size_MHz": 3.84, "highest_NQR_line_MHz": 1.92}, "Y1": {"Vzz_1e21_V_per_m2": 6.18, "asymmetry": 0.07}, "Y2": {"Vzz_1e21_V_per_m2": -3.17, "asymmetry": 0.28}, "Y3": {"Vzz_1e21_V_per_m2": 1.22, "asymmetry": 0.97}, "Zn1": {"Vzz_1e21_V_per_m2": -2.16, "asymmetry": 0.89, "Vzz_axis": "along b", "isotope": "67Zn", "quadrupole_coupling_size_MHz": 6.36, "highest_NQR_line_MHz": 1.71}, "Zn2": {"Vzz_1e21_V_per_m2": 1.9, "asymmetry": 0.45, "Vzz_axis": "along its bonds to Ba and Y", "isotope": "67Zn", "quadrupole_coupling_size_MHz": 5.61, "highest_NQR_line_MHz": 1.62}}}, "ground_state": {"method": "r²SCAN", "program": "dft", "energy_above_hull_meV_per_atom": 85, "magnetic_order": "none"}, "notes_on_the_results": {"notes": ["At Ba, Y1, Y2 and Y3, a coarser mesh of k-points may change the gradient by up to a quarter, or by 0.04 × 10²¹ V/m² where it is small.", "Where the asymmetry is near 1, Vzz's sign and axis say little."]}, "run_times": {"this_property": ["r²SCAN single point with electric field gradients, 2 runs (12 atoms): 13 s (320 k-points) and 20 s (648 k-points) on 16 vCPUs (AMD EPYC)."]}}